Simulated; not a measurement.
{"formula": "Pd9Ag2Sn", "space_group": "P4/mmm", "property": "Bader charges", "method": {"name": "r²SCAN, with Bader's analysis of the density", "program": "our DFT code", "known_error": "In our tests on over 100 crystals, our DFT code's and VASP's mean charges of an element differed by 0.01 e in the median, and by about 0.3 e at most, in perchlorates, where our DFT code's match a calculation with all the electrons."}, "notes": ["Sites are numbered by element in the order of the structure's list, and are given only where an element's atoms differ by 0.05 e or more.", "A Bader charge is not an oxidation state: in a salt it's usually smaller, and in an alloy it also counts how the atoms share the space.", "Our own script averages the atoms' charges, and gives any maximum of the density on a bond between two like atoms of a non-metal or metalloid to those atoms.", "Electrons between the atoms, as in an electride, count as an atom's unless the density has a maximum there.", "The values leave out spin–orbit coupling."], "values": {"mean_charges_e": {"Pd": -0.14, "Ag": 0.16, "Sn": 0.93}, "charges_of_unlike_sites_e": {"Pd1": -0.24, "Pd2": -0.06, "Pd3": -0.08, "Pd4": -0.18}, "mean_basin_volumes_Å3": {"Pd": 15.8, "Ag": 15.1, "Sn": 15.0}}, "structure": {"cell": {"a": 4.015, "c": 11.627}, "sites": [["Pd", "1a", 0, 0, 0], ["Pd", "2e", 0, 0.5, 0.5], ["Pd", "2g", 0, 0, 0.3338], ["Pd", "4i", 0, 0.5, 0.1658], ["Ag", "2h", 0.5, 0.5, 0.3341], ["Sn", "1c", 0.5, 0.5, 0]], "relaxed_in": "r²SCAN", "starting_structure": "a calculated one from the Alexandria database"}, "ground_state": {"method": "r²SCAN", "program": "our DFT code", "energy_above_hull_meV_per_atom": 25, "magnetic_order": "none"}, "run_times": {"this_property": ["Our DFT code, r²SCAN single point with Bader charges (12 atoms, 432 k-points): 55 s on 4 vCPUs (Intel Xeon)."]}}